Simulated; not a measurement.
{"formula": "Ac3ZnGe", "space_group": "C2/m", "property": "relaxed structure and formation energy", "method": {"name": "r²SCAN", "program": "dft", "known_error": "On alloys and other crystals with few anions or none in our tests, it missed measured formation enthalpies by 0.05 eV per atom and volumes by 1.5% on average."}, "notes": ["The values with spin–orbit coupling rest on a further run, with no atom moved and the spins started along c. All the others leave it out.", "The hull is built from a list of measured and predicted phases of these elements, in the same method. Most of those were relaxed by a learned potential and then loosely by DFT, which in a few left the potential's cell as it was.", "The states at the Fermi level are averaged over about 0.1 eV.", "A label such as Ac1 counts that element's sites, in the structure's order.", "The formation energy is relative to fcc Ac, hcp Zn and diamond Ge.", "Our list of phases has no other structure of this formula, so none was compared.", "Actinium has no stable isotope, so this crystal is radioactive.", "r²SCAN can give a metal moments that are too large, or that the real one lacks, and can choose the wrong order."], "structure": {"cell": {"a": 16.89, "b": 4.393, "c": 9.183, "beta": 91.42}, "sites": [["Ac", "4i", 0.0453, 0, 0.1731], ["Ac", "4i", 0.2424, 0, 0.8225], ["Ac", "4i", 0.3979, 0, 0.4251], ["Zn", "4i", 0.2135, 0, 0.4366], ["Ge", "4i", 0.3894, 0, 0.0674]], "relaxed_in": "r²SCAN", "before_relaxation": {"source": "a calculated one from the Alexandria database", "space_group": "P-1", "cell": {"a": 4.357, "b": 8.68, "c": 9.182, "alpha": 88.13, "beta": 89.89, "gamma": 75.65}, "sites": [["Ac", "2i", 0.047, 0.4046, 0.1751], ["Ac", "2i", 0.2415, 0.0167, 0.8254], ["Ac", "2i", 0.3918, 0.6999, 0.4185], ["Zn", "2i", 0.2159, 0.0759, 0.4345], ["Ge", "2i", 0.3918, 0.7168, 0.0663]]}}, "values": {"formation_energy_eV_per_atom": -0.433, "energy_above_hull_meV_per_atom": 81, "cohesive_energy_eV_per_atom": 3.62, "band_gap_eV": 0.0, "states_at_fermi_level_per_eV_per_atom": 0.77, "unenhanced_sommerfeld_coefficient_mJ_per_K2_per_mol_of_atoms": 1.82, "density_g_per_cm3": 7.99, "volume_Å3_per_atom": 34.06, "magnetic_order": "ferromagnetic", "kind_of_order_is_decided_in_this_method": true, "net_moment_μB_per_formula_unit": 0.65, "formation_energy_with_spin_orbit_eV_per_atom": -0.433, "band_gap_with_spin_orbit_eV": 0.0, "states_at_fermi_level_with_spin_orbit_per_eV_per_atom": 0.78, "dimensions_of_bonding": 3, "is_polar": false, "nearest_neighbours_Å": {"Zn–Zn": 2.76, "Ac–Zn": 3.12, "Ac–Ge": 3.28}, "neighbours": {"Ac1": "4 Ge (2 at 3.32 and 2 at 3.55 Å), 5 Ac (1 at 3.49, 2 at 4.08 and 2 at 4.21 Å) and 1 Zn at 3.69 Å", "Ac2": "3 Ge (2 at 3.30 and 1 at 3.31 Å), 3 Zn (2 at 3.34 and 1 at 3.56 Å) and 6 Ac (2 at 3.92, 2 at 3.93 and 2 at 4.21 Å)", "Ac3": "3 Zn (1 at 3.12 and 2 at 3.18 Å), 1 Ge at 3.28 Å and 5 Ac (1 at 3.68, 2 at 3.92 and 2 at 4.08 Å)", "Zn": "2 Zn at 2.76 Å (105° apart) and 7 Ac at 3.12 to 3.69 Å", "Ge": "8 Ac at 3.28 to 3.55 Å"}, "shortest_distances_of_other_pairs_Å": {"Ge–Ge": 3.96}, "lowest_mixture_of_other_formulas": [{"formula": "Ac3Zn2", "space_group": "P4/mmm", "share_of_atoms": 0.476, "formation_energy_eV_per_atom": -0.214, "structure_is_from": "Alexandria"}, {"formula": "Ac4Ge3", "space_group": "I-43d", "share_of_atoms": 0.467, "formation_energy_eV_per_atom": -0.871, "structure_is_by_analogy": true}, {"formula": "Ac5Zn", "space_group": "P4/mmm", "share_of_atoms": 0.057, "formation_energy_eV_per_atom": -0.096, "structure_is_from": "Alexandria"}], "energy_above_that_mixture_meV_per_atom": 81}, "notes_on_the_results": {"notes": ["DFT reaches this structure both by itself and after a learned potential has taken the relaxation's first steps. No distortion of lower symmetry was looked for, except any that an order of spins or orbitals brings, so the crystal may be unstable against one.", "The crystal's relaxation began in space group P-1 with 10 atoms in the primitive cell, and ended within 0.03 Å of the higher symmetry of space group C2/m."]}, "run_times": {"relaxation_and_ground_state": ["The learned potential PET-MAD, first guess at the structure, which DFT may not use (10 atoms): 16 s on 4 vCPUs (AMD EPYC).", "r²SCAN single point, 2 runs (10 atoms, 36 k-points, spin-polarised): 1.8 to 7.3 min each on 4 vCPUs (AMD EPYC).", "r²SCAN single point, 12 runs: from 9 s (10 atoms, 162 k-points, light settings) to 8.8 min (10 atoms, 144 k-points, spin-polarised, light settings) on 16 vCPUs, summing to 38 min.", "r²SCAN relaxation, 11 runs (10 atoms): from 1.9 min (48 k-points, spin-polarised, 4 steps) to 50 min (108 k-points, spin-polarised, 29 steps) on 16 vCPUs, summing to 2.8 h.", "r²SCAN single point with band energies (10 atoms, 264 k-points, bands at 349 k-points, spin-polarised): 7.2 min on 32 vCPUs (AMD EPYC).", "r²SCAN single point with density of states, 2 runs (10 atoms, 72 k-points, 576-point k-mesh for the density of states, spin-polarised): 2.5 to 5.1 min each on 16 vCPUs.", "r²SCAN+SOC single point with density of states (10 atoms, 72 k-points, 576-point k-mesh for the density of states): 8.5 min on 16 vCPUs (AMD EPYC).", "Together these used 64 vCPU-hours."]}}